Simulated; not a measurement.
{"formula": "Na2LiSnBr6", "space_group": "R3", "property": "relaxed structure and formation energy", "method": {"name": "r²SCAN+rVV10", "program": "dft"}, "notes": ["A learned potential took the relaxation's first steps, and DFT finished it. No distortion of lower symmetry was looked for, except any that an order of spins or orbitals brings, so the crystal may be unstable against one.", "The values with spin–orbit coupling rest on a further run, with no atom moved and the spins started along c. All the others leave it out.", "The hull is built from a list of measured and predicted phases of these elements, in the same method. Most of those were relaxed by a learned potential and then loosely by DFT, which in a few left the potential's cell as it was.", "A label such as Na1 counts that element's sites, in the structure's order.", "The formation energy is relative to bcc Na, bcc Li, grey Sn and solid Br₂.", "Our list of phases has no other structure of this formula, so none was compared.", "Its gap is called direct or indirect in the zone of the magnetic cell, which is twice as large as the crystal's primitive cell and folds its bands.", "r²SCAN+rVV10 can choose the wrong magnetic order, or give one to a crystal that really has none."], "caution": "Some of these results are doubtful; see the notes after them.", "values": {"formation_energy_eV_per_atom": -1.325, "energy_above_hull_meV_per_atom": 63, "cohesive_energy_eV_per_atom": 2.95, "band_gap_eV": 0.33, "gap_is_direct": false, "least_direct_gap_eV": 0.42, "density_g_per_cm3": 3.71, "volume_Å3_per_atom": 29.11, "magnetic_order": "antiferromagnetic", "kind_of_order_is_decided_in_this_method": true, "net_moment_μB_per_formula_unit": 0.0, "formation_energy_with_spin_orbit_eV_per_atom": -1.321, "band_gap_with_spin_orbit_eV": 0.32, "dimensions_of_bonding": 3, "is_polar": true, "nearest_neighbours_Å": {"Li–Br": 2.68, "Sn–Br": 2.76, "Na–Br": 2.89}, "neighbours": {"Na1": "6 Br (3 at 2.89 and 3 at 2.91 Å) [NaBr₆ octahedron, angles 87 to 96°]", "Na2": "6 Br (3 at 2.91 and 3 at 2.94 Å) [NaBr₆ octahedron, angles 82 to 97°]", "Li": "6 Br (3 at 2.68 and 3 at 2.89 Å) [LiBr₆ octahedron, angles 87 to 95°]", "Sn": "6 Br (3 at 2.76 and 3 at 2.81 Å) [SnBr₆ octahedron, angles 87 to 94°]", "Br1": "1 Li at 2.68 Å, 1 Sn at 2.81 Å and 2 Na at 2.89 and 2.94 Å", "Br2": "1 Sn at 2.76 Å, 1 Li at 2.89 Å and 2 Na at 2.91 Å"}, "shortest_distances_of_other_pairs_Å": {"Na–Li": 3.56, "Na–Sn": 3.62}, "lowest_mixture_of_other_formulas": [{"formula": "Li2SnBr6", "space_group": "P-31m", "share_of_atoms": 0.45, "formation_energy_eV_per_atom": -1.208, "structure_is_by_analogy": true}, {"formula": "NaBr", "space_group": "Fm-3m", "share_of_atoms": 0.4, "formation_energy_eV_per_atom": -1.8, "structure_is_from": "the Materials Project"}, {"formula": "SnBr2", "space_group": "Pnma", "share_of_atoms": 0.15, "formation_energy_eV_per_atom": -0.832, "structure_is_from": "the Materials Project"}], "energy_above_that_mixture_meV_per_atom": 63}, "structure": {"cell": {"a": 6.988, "c": 20.647}, "sites": [["Na", "3a", 0, 0, 0], ["Na", "3a", 0, 0, 0.4972], ["Li", "3a", 0, 0, 0.6697], ["Sn", "3a", 0, 0, 0.3221], ["Br", "9b", 0.0042, 0.3574, 0.0716], ["Br", "9b", 0.0073, 0.6688, 0.2508]], "relaxed_in": "r²SCAN+rVV10", "before_relaxation": {"source": "a calculated one from the Alexandria database", "space_group": "R3", "cell": {"a": 7.147, "c": 21.614}, "sites": [["Na", "3a", 0, 0, 0], ["Na", "3a", 0, 0, 0.4969], ["Li", "3a", 0, 0, 0.6692], ["Sn", "3a", 0, 0, 0.3225], ["Br", "9b", 0.0085, 0.3629, 0.0691], ["Br", "9b", 0.0154, 0.672, 0.2546]]}}, "notes_on_the_results": {"notes": ["Through its 6 Br, Na1 shares edges with 3 Li and 3 Sn, and corners with 6 Na (Na–Br–Na 129 to 133°). Through its 6 Br, Na2 shares faces with 1 Li and 1 Sn, and corners with 6 Na (Na–Br–Na 129 to 133°), 3 Li and 3 Sn. Through its 6 Br, Li shares a face with 1 Na, edges with 3 Na and 3 Sn, and corners with 3 Na. Through its 6 Br, Sn shares a face with 1 Na, edges with 3 Na and 3 Li, and corners with 3 Na.", "In r²SCAN+rVV10, a gap as narrow as this crystal's is often half the real one, or less.", "By the formula's charges, its Sn has a partly filled s shell, so in the real crystal those ions may split into two valences, and have no moments. In our tests the lowest forms of BaBiO₃, SrBiO₃ and BiO₂ had two Bi sites and no moments."], "on_the_method": {"known_error": "On compounds with a large volume per atom in our tests, it missed measured formation enthalpies by 0.06 eV per atom and volumes by 1.7% on average. Its competing phases and elements may have used any of our builds. Put on one zero, their energies agreed within 0.13 meV per atom in nine of ten, but about one magnetic run in fifty ended in another state."}}, "run_times": {"relaxation_and_ground_state": ["The learned potential PET-MAD, first guess at the structure, which DFT may not use (10 atoms): 9 s on 4 vCPUs (AMD EPYC).", "r²SCAN+rVV10 single point, 4 runs (10 atoms): from 8 s (50 k-points, light settings) to 16 s (4×4×4 k-mesh, spin-polarised, light settings) on 4 vCPUs (Intel Xeon), summing to 52 s.", "r²SCAN+rVV10 single point, 5 runs (spin-polarised): from 7 s (20 atoms, 25 k-points, light settings) to 24 s (10 atoms, 162 k-points) on 16 vCPUs (Intel Xeon), summing to 85 s.", "r²SCAN+rVV10 relaxation (10 atoms, 4×4×4 k-mesh, spin-polarised, 5 steps): 15 s on 16 vCPUs (Intel Xeon).", "r²SCAN+rVV10 single point with band energies, 3 runs (20 atoms, spin-polarised): from 12 s (25 k-points, bands at 11 k-points) to 55 s (81 k-points, bands at 61 k-points) on 16 vCPUs (Intel Xeon), summing to 1.8 min.", "r²SCAN+rVV10+SOC single point with band energies (20 atoms, 25 k-points, bands at 11 k-points): 42 s on 16 vCPUs (Intel Xeon).", "Together these used 71 vCPU-minutes."]}}